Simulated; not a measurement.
{"formula": "VWPd6", "space_group": "P-6m2", "property": "orbital make-up of the electronic states", "method": {"name": "r²SCAN, with Löwdin's projections of the states", "program": "our DFT code", "known_error": "In our tests on 61 crystals, our DFT code and VASP agreed within 0.05 eV on a centre and 1 point on a share nine times in ten, but another choice of orbitals often changes a share by 10 to 60% of itself, and typically moves a centre by 0.1 eV, or by 0.3 for an early metal's d and 0.7 for a metal's p."}, "notes": ["Our DFT code projects the states on free atoms' orbitals, made orthogonal by Löwdin's method, and our own script averages over energy, so counts and shares are approximate.", "A shell's centre is the mean energy of the middle 80% of its filled states, over all its element's atoms, and its marks are the means around their 10% and 90% points. Its count includes its share of the bonds, so a formally empty shell has one too.", "Energies are from the Fermi level, and states are counted down to −12 eV, or −17 for V 3d and W 5d. A shell may have gaps between its marks, so its centre is a mean and needn't be a level. Weight in a distant band can pull a mark far out, and the centre too.", "Densities of states are of both spins, and are converged to about 5%, except beside narrow peaks and in dips. Those at the Fermi level are averaged over about 0.1 eV, so beside a steep edge they take in its tail.", "The rest of the states lies in shells that aren't named, such as most elements' outer s, or in no orbital, as between the atoms. Most metals' empty p shells aren't projected on, so their neighbours' counts and shares take in part of that weight.", "These states are calculated without spin–orbit coupling, which would split W 5d.", "The remaining notes are on the crystal's structure and ground state.", "r²SCAN can give a metal moments that are too large, or that the real one lacks, and can choose the wrong order."], "caution": "The crystal's structure or ground state is in some doubt; see the notes after the results.", "values": {"filled_shells": {"V 3d": {"electrons_per_atom": 3.7, "centre_eV": -2.02, "lower_mark_eV": -4.9, "upper_mark_eV": -0.3}, "W 5d": {"electrons_per_atom": 4.7, "centre_eV": -3.25, "lower_mark_eV": -5.7, "upper_mark_eV": -0.5}, "Pd 4d": {"electrons_per_atom": 9.2, "centre_eV": -3.55, "lower_mark_eV": -5.5, "upper_mark_eV": -1.4}}, "states_at_the_fermi_level_per_eV_per_atom": 0.51, "mean_states_per_eV_per_atom_in_ranges_from_the_fermi_level": {"−1.5 to 0 eV": 0.82, "−0.3 to 0 eV": 0.63, "0 to 0.3 eV": 0.75, "0 to 1.5 eV": 0.88}, "shares_at_the_fermi_level_percent": {"Pd 4d": 31, "V 3d": 28, "W 5d": 27, "the rest": 15}, "states_at_the_fermi_level_per_eV_per_atom_of_its_element": {"V 3d": 1.14, "W 5d": 1.08, "Pd 4d": 0.21}}, "structure": {"cell": {"a": 5.473, "c": 4.539}, "sites": [["V", "1a", 0, 0, 0], ["W", "1d", "1/3", "2/3", 0.5], ["Pd", "3j", 0.4968, 0.5032, 0], ["Pd", "3k", 0.8356, 0.1644, 0.5]], "relaxed_in": "r²SCAN", "starting_structure": "a calculated one from the Open Quantum Materials Database"}, "ground_state": {"method": "r²SCAN", "program": "our DFT code", "energy_above_hull_meV_per_atom": 49, "magnetic_order": "ferromagnetic", "kind_of_order_is_decided_in_this_method": false}, "notes_on_the_results": {"notes": ["Within 1.5 eV of the Fermi level the density of states, per eV and atom and averaged over about 0.1 eV, is highest (1.25) at −1.05 eV. Within 1.5 eV of the Fermi level it is lowest (0.37) at −0.60 eV.", "The remaining notes are on the crystal's structure and ground state.", "The magnetic order is undecided, since the lowest states are too close to rank with confidence."]}, "run_times": {"this_property": ["Our DFT code, r²SCAN single point with density of states (8 atoms, 8×8×8 k-mesh, 2,940-point k-mesh for the density of states, spin-polarised): 54 s on 16 vCPUs (Intel Xeon)."]}}